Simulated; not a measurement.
{"formula": "Ca3CdS4", "space_group": "P4/mmm", "property": "electric field gradients and quadrupole couplings", "method": {"name": "r²SCAN", "program": "dft", "known_error": "In our tests on 74 crystals, 83 quadrupole couplings of various elements lay typically 10% from the measured ones, and within 25% four times in five, though small ones can be far off."}, "notes": ["The gradients are for atoms at rest. Vzz is the tensor's principal value of largest size. A coupling is the size of eQVzz/h, for the isotope's tabulated quadrupole moment Q (Stone, IAEA, INDC(NDS)-0833, 2021). A site's number counts its element's sites in the structure's order.", "The remaining notes are on the crystal's structure and ground state.", "The gap in r²SCAN is typically 20 to 30% too narrow, by our tests."], "values": {"sites": {"Ca1": {"Vzz_1e21_V_per_m2": 0.96, "asymmetry": 0.0, "isotope": "43Ca", "quadrupole_coupling_size_MHz": 0.949, "highest_NQR_line_MHz": 0.203}, "Ca2": {"Vzz_1e21_V_per_m2": -0.114, "asymmetry": 0.0, "isotope": "43Ca", "quadrupole_coupling_size_MHz": 0.112, "highest_NQR_line_MHz": 0.024}, "Cd": {"Vzz_1e21_V_per_m2": -2.56, "asymmetry": 0.0}, "S1": {"Vzz_1e21_V_per_m2": 0.177, "asymmetry": 0.0, "Vzz_axis": "along c (towards a neighbouring Ca)", "isotope": "33S", "quadrupole_coupling_size_MHz": 0.297, "highest_NQR_line_MHz": 0.148}, "S2": {"Vzz_1e21_V_per_m2": -7.78, "asymmetry": 0.0, "Vzz_axis": "along c (towards a neighbouring Ca)", "isotope": "33S", "quadrupole_coupling_size_MHz": 13.1, "highest_NQR_line_MHz": 6.53}, "S3": {"Vzz_1e21_V_per_m2": 4.3, "asymmetry": 0.0, "Vzz_axis": "along c (along its bonds to Ca and Cd)", "isotope": "33S", "quadrupole_coupling_size_MHz": 7.22, "highest_NQR_line_MHz": 3.61}}}, "structure": {"cell": {"a": 3.992, "c": 11.254}, "sites": [["Ca", "1a", 0, 0, 0], ["Ca", "2h", 0.5, 0.5, 0.2545], ["Cd", "1b", 0, 0, 0.5], ["S", "1c", 0.5, 0.5, 0], ["S", "1d", 0.5, 0.5, 0.5], ["S", "2g", 0, 0, 0.2549]], "relaxed_in": "r²SCAN", "starting_structure": "a calculated one from the Alexandria database"}, "ground_state": {"method": "r²SCAN", "program": "dft", "energy_above_hull_meV_per_atom": 34, "magnetic_order": "none"}, "notes_on_the_results": {"notes": ["By Löwdin's projections, S1's p orbital along the axis of Vzz holds 1.66 electrons, and the two across it 1.66 each on average; S2's p orbital along the axis of Vzz holds 1.75 electrons, and the two across it 1.69 each on average; S3's p orbital along the axis of Vzz holds 1.65 electrons, and the two across it 1.69 each on average. These counts move charge from anions to cations, so they compare only between sites with like neighbours, and to about 0.03 electron. In our tests an imbalance of under 0.2 electron followed the gradient poorly."]}, "run_times": {"this_property": ["r²SCAN single point with electric field gradients (8 atoms, 200 k-points): 13 s on 4 vCPUs (Intel Xeon).", "r²SCAN single point (8 atoms, 200 k-points): 16 s on 4 vCPUs (Intel Xeon).", "Together these used 1.9 vCPU-minutes."]}}